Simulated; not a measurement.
{"formula": "LaCu12Be", "space_group": "Fm-3c", "property": "optical response and colour of a metal", "method": {"name": "r²SCAN", "program": "dft", "known_error": "In our tests on 21 metals, its reflectance near 633 nm missed the measured one by 4 percentage points in the median, but by 19 to 28 in copper, TiN and AuAl₂, and in an earlier test by 38 in VN."}, "notes": ["The spectrum is that of independent particles, without local fields or spin–orbit coupling. The free electrons' damping isn't calculated, but taken as 0.1 eV. The transitions between bands are smeared by 0.1 eV, and their lifetimes, which would smooth peaks and dips, are left out.", "A reflectance is a flat surface's at normal incidence, and the colour is that of its mirror reflection in daylight. They and ε are means over polarisations. The film is free-standing and has that mean ε, and the sunlight is AM1.5G. The sphere is far smaller than the wavelength, and a value for a range is a mean over photon energy. The dip is the lowest clear local minimum from 390 to 750 nm, and its place is only rough.", "r²SCAN puts the filled d bands of Cu too high, so any transitions from them begin too low, in a true metal by some tenths of an eV. r²SCAN misplaces the f levels of La, so the transitions from or to them are unreliable.", "The lowest plasmon is taken as the first energy at which ε₁ rises through zero with an ε₂ under 2, or under 5 if that zero is sharp. The strongest peak of energy loss can lie far higher. Over 8 eV ε₁ often grazes zero, so the plasmon can be many eV wide, and another zero could have counted. Its energy hasn't been tested against measurement."], "structure": {"cell": {"a": 11.388}, "sites": [["La", "8a", 0.25, 0.25, 0.25], ["Cu", "96i", 0, 0.1145, 0.177], ["Be", "8b", 0, 0, 0]], "relaxed_in": "r²SCAN", "starting_structure": "a calculated one from the Materials Project"}, "values": {"unscreened_plasma_energy_of_free_electrons_eV": 4.83, "lowest_plasmon_eV": 11.45, "interband_onset_eV": null, "reflectance_percent": {"450 nm": 59, "550 nm": 62, "633 nm": 71, "650 nm": 74}, "permittivity_at_633_nm": {"ε1": -13, "ε2": 12}, "dip_in_reflectance": {"wavelength_nm": 420, "reflectance_percent": 57}, "interband_ε2": {"0.5 eV": 118, "0.75 eV": 70, "1 eV": 38, "1.25 eV": 27, "1.5 eV": 22, "2 eV": 11, "3 eV": 12, "5 eV": 4.6}, "plasmonic_quality_−ε1/ε2_at_633_nm": 1.1, "colour_CIELAB": {"L*": 83, "a*": 3, "b*": 4, "C*": 5}, "sunlight_absorbed_by_an_opaque_piece_percent": 26, "daylight_through_a_10_nm_film_percent": 30, "absorption_of_a_small_sphere_in_water_um2_per_um3": {"400 to 700 nm": 19, "700 to 1350 nm": 3.0}, "mean_interband_ε2_from_800_to_2500_nm": 49}, "ground_state": {"method": "r²SCAN", "program": "dft", "energy_above_hull_meV_per_atom": 0, "magnetic_order": "none"}, "notes_on_the_results": {"notes": ["The mean ε₁ first rises through zero at 7.99 eV, but with an ε₂ of 2.3 that is too damped to count as a plasmon. With such a loss a zero counts only if its width is under a fifth of its energy, and this one's width is 4.72 eV. The lowest zero that is sharp, or has little loss, is the plasmon at 11.45 eV.", "The mean ε₂ of the transitions between bands is already over 1 at 0.3 eV, the lowest energy that is looked at, so no onset is given. A clear window, in which it stays under 1 just above the plasmon, is looked for only where the plasmon lies under 5 eV.", "The absorption of a small sphere of it in water has no strong, clear peak between 0.5 and 5 eV, but rises to 97 μm² per μm³ by 5 eV. The sphere's plasmon needs ε₁ near −3.5 and a small ε₂."]}, "run_times": {"this_property": ["r²SCAN single point with independent-particle optics (28 atoms, 6×6×6 k-mesh, 384 bands, k·p interpolation between the k-points): 5.0 min on 4 vCPUs (Intel Xeon)."]}}